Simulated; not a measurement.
{"material": "amorphous SiO₂/largely crystalline HfO₂ with an oxide layer of 50% Pb and 50% Sr", "family": "dipole layers between amorphous silica and largely crystalline hafnia", "design": {"dopant": "Sr", "codopant": "Pb", "share": 50}, "added_cations_1e14_per_cm2": {"Pb": 3.63, "Sr": 3.63}, "method": "Learned potentials made this structure. NEP89 quenched the two films, and PET-MAD relaxed them, and then, with every mass set to 25 u, melted the middle of the stack at 5000 K, held it at 3200 K for 4.5 ps, cooled it to 1400 K in 9 ps and then to 100 K, and relaxed it. r²SCAN at 500 eV (PAW, Γ point, dipole correction) then relaxed it for up to 12 steps, towards 0.12 eV/Å. Atoms tagged 0 stayed where the potentials put them, and those tagged 2 moved as one body. The undoped stacks' and crystalline oxides' values were calculated beforehand in the DFT code, with the same PAW files. A threshold shift is the vacuum step of a blank, which is the same stack with a layer of HfO₂, less this stack's.", "check_against_measurements": "This method missed its check: for six elements, differences between mean shifts were 0.32 V off, where 0.25 was allowed and predicting no change gives 0.44. That supports a large change's direction, and not its size. The other quantities are unchecked. No measured shift was compared for Pb. Measured with Sr alone, in other stacks: the most negative of five caps of unknown dose (Kirsch et al., Applied Physics Letters, 2008), whose shifts were 0.25 to 0.6 V in size (Sivasubramani et al., VLSI Symposium 2007).", "limits": "There is no silicon channel, gate metal or fixed charge, and the layer was put at the interface by hand. The potentials have no explicit long-range electrostatics. PET-MAD's energies favour large dipoles more than r²SCAN's do, so it probably exaggerates differences between layers. The slab's free faces can set its gap. The melt's height is fixed by an assumed volume for each oxide, which the added thickness mostly repeats.", "note": "This is one small glass. Its step scatters from glass to glass by 0.6 to 1.2 V, depending on the layer, so only the mean of many is a prediction. A state's shares are as the DFT code divides it among the atoms, and another division would give other shares.", "zero_of_the_shifts": "The blank only adds HfO₂ to HfO₂, which should shift nothing, yet its vacuum step lies 0.26 ± 0.05 V from that of the stack with no layer, for an unknown cause. So the zero of these shifts is unsure by about that much, and those from the blank were mostly more negative than the measured ones.", "threshold_shift_of_all_cells_V": {"mean": -1.064, "standard_error": 0.081, "cells": 126, "mean_from_the_stack_with_no_layer": -0.791}, "r2SCAN": {"vacuum_step_hafnia_less_silica_eV": -0.405, "slab_gap_eV": 3.348, "highest_filled_state_shares": {"O": 0.9, "Si": 0.0, "Hf": 0.03, "Pb": 0.05, "Sr": 0.02}, "lowest_empty_state_shares": {"O": 0.42, "Si": 0.04, "Hf": 0.0, "Pb": 0.53, "Sr": 0.02}, "threshold_shift_V": -1.187, "largest_force_left_eV_per_angstrom": 0.086, "dopants": {"Pb": {"effective_coordination_number": 3.34, "oxygen_bond_angstrom": 2.333, "share_of_its_oxygens_on_Si": 0.54, "share_of_its_oxygens_on_Hf": 0.54}, "Sr": {"effective_coordination_number": 5.39, "oxygen_bond_angstrom": 2.49, "share_of_its_oxygens_on_Si": 0.37, "share_of_its_oxygens_on_Hf": 0.74}}, "Si_O_Si_bridges": 43, "oxygens_on_one_Si": 10, "O_O_bonds": 0}, "structure_from_the_learned_potentials": {"cell_angstrom": [10.5, 10.5, 29.0], "elements": "O O O Si O Si O Si O O O Si Si O Si O Si O O Si O O O Si Si O O O Si Si O Si O Si O Si O Si O Si O O Si O Si O O O O Si O O O O O O O O O O Si O Si O Si O O O O O Si O O O O O Hf O Hf Hf Hf Hf O O O O Hf O O Hf O O Hf O O Hf O O Hf O O O Hf O O O O Hf O Hf Hf O O O Hf O Hf O Hf O Hf O O Hf O O O O O O O O O O Hf Hf O Hf O Hf O O Hf O O Pb O O Sr Sr O O Sr Sr O Pb Pb O Pb O", "tags": "0001011001011100000101101101110001101010100110110100101011000011010100011111211122112121222222122211211121212212221112121112222121121121221221121111111111111111", "positions_angstrom": [[5.747, 2.725, 7.495], [1.735, 3.892, 5.526], [0.318, 4.396, 7.672], [6.207, 3.123, 9.017], [6.294, 5.914, 7.355], [3.751, 4.757, 10.306], [2.673, 5.034, 9.129], [0.259, 4.372, 6.045], [9.318, 0.576, 5.264], [6.754, 5.243, 12.344], [5.131, 6.697, 5.259], [9.716, 9.938, 10.69], [1.038, 5.046, 9.001], [10.111, 1.708, 14.042], [8.843, 1.992, 5.924], [10.344, 5.91, 5.642], [7.461, 5.685, 8.457], [9.013, 8.357, 5.904], [1.593, 8.544, 7.628], [6.671, 9.163, 10.934], [6.5, 4.325, 5.304], [5.632, 9.057, 9.657], [1.119, 2.126, 11.825], [5.953, 2.95, 5.906], [1.412, 8.124, 9.176], [6.33, 7.848, 11.822], [3.918, 0.04, 8.491], [0.497, 4.159, 10.238], [7.551, 6.81, 16.783], [4.232, 8.934, 8.847], [9.634, 3.344, 5.435], [9.035, 6.769, 6.106], [1.346, 0.962, 8.297], [1.191, 3.808, 11.692], [4.671, 1.954, 12.165], [6.416, 5.857, 5.725], [0.416, 9.012, 10.089], [2.049, 9.017, 6.146], [6.578, 2.004, 10.148], [10.226, 0.905, 8.328], [7.089, 6.374, 9.869], [4.352, 7.884, 7.598], [3.193, 3.701, 6.254], [0.771, 6.641, 9.199], [6.218, 6.301, 11.272], [0.735, 9.336, 5.288], [2.949, 8.394, 9.751], [7.036, 2.467, 12.878], [9.304, 1.963, 7.494], [6.227, 1.646, 11.738], [8.743, 6.346, 7.679], [9.842, 10.011, 7.601], [0.453, 4.504, 12.881], [4.4, 3.028, 5.341], [8.265, 9.217, 10.574], [3.531, 5.275, 6.735], [4.888, 3.807, 9.673], [2.827, 4.112, 11.506], [7.236, 1.981, 5.589], [2.794, 10.474, 6.253], [9.833, 9.723, 6.001], [7.792, 6.409, 5.151], [0.552, 1.013, 12.957], [10.14, 10.367, 12.19], [3.943, 6.858, 6.361], [9.712, 0.83, 9.846], [7.516, 4.09, 8.774], [9.07, 3.242, 16.097], [2.828, 7.73, 5.548], [3.059, 2.506, 7.376], [2.815, 0.906, 7.606], [6.359, 0.004, 11.793], [5.674, 0.242, 19.93], [2.177, 2.385, 20.1], [6.641, 7.556, 17.962], [0.477, 7.88, 18.171], [0.418, 5.561, 23.419], [4.221, 5.354, 17.655], [9.142, 3.999, 18.333], [0.303, 1.495, 19.796], [2.169, 8.225, 22.314], [7.417, 5.562, 23.419], [9.96, 10.331, 16.524], [9.143, 2.794, 20.16], [7.418, 6.814, 21.835], [5.283, 9.64, 16.499], [9.167, 8.225, 22.317], [5.753, 5.336, 19.706], [7.416, 4.09, 22.031], [5.664, 2.974, 22.321], [0.416, 9.34, 22.031], [9.166, 4.414, 23.846], [7.419, 0.309, 23.425], [7.415, 1.563, 21.843], [9.161, 0.252, 19.973], [0.417, 0.308, 23.425], [5.672, 9.662, 23.846], [2.167, 4.412, 23.848], [10.481, 1.764, 16.075], [3.583, 10.48, 18.539], [7.42, 9.342, 22.028], [0.056, 2.462, 18.062], [7.342, 6.587, 19.746], [4.262, 2.569, 17.999], [5.662, 1.606, 23.797], [7.491, 10.222, 18.24], [2.165, 6.854, 23.786], [0.417, 6.442, 19.613], [5.667, 6.857, 23.789], [3.916, 5.561, 23.417], [5.656, 3.997, 17.967], [3.914, 4.088, 22.029], [9.165, 9.66, 23.849], [9.169, 1.604, 23.797], [2.223, 8.965, 18.377], [9.036, 8.002, 20.001], [5.574, 9.336, 18.422], [2.164, 1.602, 23.8], [9.391, 9.352, 18.438], [5.664, 4.416, 23.843], [4.079, 1.559, 19.723], [5.712, 7.946, 20.231], [5.714, 2.755, 20.182], [2.165, 2.971, 22.324], [0.417, 6.813, 21.834], [3.917, 6.814, 21.834], [2.17, 9.659, 23.844], [2.279, 8.889, 16.327], [9.17, 6.855, 23.791], [0.8, 10.346, 18.823], [2.178, 7.986, 20.198], [0.417, 1.561, 21.842], [2.225, 5.472, 19.709], [3.975, 7.883, 18.281], [9.165, 2.973, 22.323], [3.979, 6.442, 19.669], [3.914, 1.562, 21.842], [5.67, 8.225, 22.315], [0.184, 5.184, 17.993], [3.919, 0.309, 23.424], [3.922, 9.341, 22.03], [6.795, 6.534, 15.428], [7.406, 1.292, 19.736], [0.417, 4.088, 22.032], [1.944, 0.333, 13.458], [3.077, 0.617, 11.465], [9.058, 5.422, 19.898], [4.617, 6.005, 10.91], [3.441, 0.541, 15.852], [4.564, 7.346, 16.004], [7.392, 2.617, 18.162], [1.817, 2.242, 15.971], [8.792, 4.11, 13.684], [2.2, 3.901, 17.754], [5.914, 3.462, 15.929], [5.272, 3.953, 13.65], [7.22, 1.675, 16.029], [8.856, 7.763, 16.848], [0.204, 8.431, 15.49], [7.639, 5.369, 17.697]]}, "structure_after_r2SCAN": {"cell_angstrom": [10.5, 10.5, 29.0], "elements": "O O O Si O Si O Si O O O Si Si O Si O Si O O Si O O O Si Si O O O Si Si O Si O Si O Si O Si O Si O O Si O Si O O O O Si O O O O O O O O O O Si O Si O Si O O O O O Si O O O O O Hf O Hf Hf Hf Hf O O O O Hf O O Hf O O Hf O O Hf O O Hf O O O Hf O O O O Hf O Hf Hf O O O Hf O Hf O Hf O Hf O O Hf O O O O O O O O O O Hf Hf O Hf O Hf O O Hf O O Pb O O Sr Sr O O Sr Sr O Pb Pb O Pb O", "tags": "0001011001011100000101101101110001101010100110110100101011000011010100011111211122112121222222122211211121212212221112121112222121121121221221121111111111111111", "positions_angstrom": [[5.747, 2.725, 7.495], [1.735, 3.892, 5.526], [0.318, 4.396, 7.672], [6.208, 3.121, 9.021], [6.294, 5.914, 7.355], [3.762, 4.759, 10.298], [2.682, 5.034, 9.115], [0.259, 4.372, 6.045], [9.318, 0.576, 5.264], [6.851, 5.213, 12.227], [5.131, 6.697, 5.259], [9.671, 9.883, 10.619], [1.05, 5.031, 9.001], [9.901, 1.664, 13.734], [8.843, 1.992, 5.924], [10.344, 5.91, 5.642], [7.461, 5.685, 8.457], [9.013, 8.357, 5.904], [1.593, 8.544, 7.628], [6.645, 9.147, 10.92], [6.5, 4.325, 5.304], [5.605, 9.042, 9.651], [1.11, 2.068, 11.695], [5.953, 2.95, 5.906], [1.406, 8.098, 9.162], [6.324, 7.834, 11.812], [3.918, 0.04, 8.491], [0.502, 4.149, 10.228], [6.877, 6.392, 16.366], [4.217, 8.927, 8.845], [9.634, 3.344, 5.435], [9.035, 6.769, 6.106], [1.346, 0.962, 8.297], [1.221, 3.748, 11.658], [4.54, 1.874, 12.021], [6.416, 5.857, 5.725], [0.377, 8.981, 10.016], [2.049, 9.017, 6.146], [6.549, 1.989, 10.132], [10.226, 0.905, 8.328], [7.077, 6.419, 9.826], [4.352, 7.884, 7.598], [3.193, 3.701, 6.254], [0.768, 6.621, 9.176], [6.242, 6.295, 11.242], [0.735, 9.336, 5.288], [2.939, 8.361, 9.738], [6.88, 2.418, 12.878], [9.304, 1.963, 7.494], [6.112, 1.619, 11.709], [8.743, 6.346, 7.679], [9.842, 10.011, 7.601], [0.515, 4.416, 12.879], [4.4, 3.028, 5.341], [8.222, 9.178, 10.494], [3.531, 5.275, 6.735], [4.901, 3.838, 9.636], [2.836, 4.091, 11.467], [7.236, 1.981, 5.589], [2.794, 10.474, 6.253], [9.833, 9.723, 6.001], [7.792, 6.409, 5.151], [0.49, 0.964, 12.807], [10.123, 10.247, 12.11], [3.943, 6.858, 6.361], [9.681, 0.807, 9.826], [7.516, 4.09, 8.774], [8.525, 2.898, 15.72], [2.828, 7.73, 5.548], [3.059, 2.506, 7.376], [2.815, 0.906, 7.606], [6.339, -0.016, 11.768], [5.089, -0.118, 19.514], [1.579, 2.003, 19.667], [6.015, 7.156, 17.548], [-0.144, 7.524, 17.662], [-0.188, 5.19, 22.987], [3.633, 4.948, 17.348], [8.541, 3.645, 17.944], [-0.292, 1.114, 19.386], [1.563, 7.854, 21.882], [6.811, 5.19, 22.987], [9.353, 9.938, 16.067], [8.541, 2.406, 19.752], [6.812, 6.443, 21.403], [4.703, 9.2, 16.098], [8.561, 7.854, 21.885], [5.176, 4.97, 19.364], [6.81, 3.719, 21.599], [5.058, 2.603, 21.889], [-0.19, 8.969, 21.599], [8.56, 4.043, 23.414], [6.813, -0.062, 22.993], [6.809, 1.192, 21.411], [8.575, -0.138, 19.538], [-0.189, -0.063, 22.993], [5.066, 9.291, 23.414], [1.561, 4.04, 23.417], [9.94, 1.38, 15.779], [2.999, 10.081, 18.142], [6.814, 8.971, 21.596], [-0.547, 2.128, 17.691], [6.752, 6.219, 19.333], [3.668, 2.146, 17.571], [5.056, 1.235, 23.365], [6.895, 9.827, 17.824], [1.559, 6.483, 23.355], [-0.196, 6.106, 19.176], [5.061, 6.486, 23.357], [3.31, 5.19, 22.985], [5.068, 3.577, 17.718], [3.308, 3.717, 21.597], [8.559, 9.289, 23.417], [8.563, 1.233, 23.365], [1.609, 8.61, 17.926], [8.455, 7.623, 19.542], [4.979, 8.944, 18.021], [1.558, 1.23, 23.368], [8.78, 8.992, 17.993], [5.058, 4.045, 23.411], [3.472, 1.158, 19.306], [5.109, 7.582, 19.798], [5.092, 2.407, 19.715], [1.559, 2.6, 21.892], [-0.189, 6.442, 21.402], [3.311, 6.443, 21.402], [1.564, 9.288, 23.412], [1.717, 8.558, 15.89], [8.564, 6.484, 23.359], [0.196, 10.0, 18.35], [1.519, 7.64, 19.748], [-0.189, 1.19, 21.41], [1.603, 5.131, 19.316], [3.35, 7.502, 17.862], [8.559, 2.602, 21.891], [3.38, 6.063, 19.249], [3.308, 1.191, 21.41], [5.064, 7.854, 21.883], [-0.424, 4.839, 17.568], [3.313, -0.062, 22.992], [3.316, 8.97, 21.598], [6.04, 6.053, 15.046], [6.827, 0.9, 19.306], [-0.189, 3.717, 21.6], [1.863, 0.297, 13.345], [3.024, 0.491, 11.387], [8.459, 5.05, 19.497], [4.624, 6.006, 10.912], [3.061, 0.355, 15.597], [3.794, 7.051, 15.588], [6.825, 2.24, 17.752], [1.265, 1.822, 15.761], [8.743, 3.936, 13.43], [1.612, 3.55, 17.416], [5.352, 3.123, 15.646], [5.172, 4.188, 13.688], [6.72, 1.414, 15.498], [8.184, 7.331, 16.324], [-0.371, 8.018, 15.114], [7.017, 4.979, 17.294]]}, "run_times": ["melt and quench of 2 cells with the learned potential PET-MAD, 64 runs (160 atoms): 3,573 to 6,079 s each on 4 vCPUs (AMD EPYC, Intel Xeon).", "r²SCAN relaxation, 128 runs (160 atoms): 104 to 586 s each on 16 vCPUs (AMD EPYC, Intel Xeon).", "HSE06 single point, 4 runs (160 atoms): 405 to 635 s each on 16 vCPUs (AMD EPYC)."]}